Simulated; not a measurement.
{"formula": "WMnFe", "space_group": "R-3m", "property": "relaxed structure and formation energy", "method": {"name": "r²SCAN", "program": "dft", "known_error": "On magnetic metals in our tests, it missed measured formation enthalpies by 0.08 eV per atom and volumes by 2% on average. Its competing phases and elements may have used any of our builds. Put on one zero, their energies agreed within 0.13 meV per atom in nine of ten, but about one magnetic run in fifty ended in another state."}, "notes": ["A learned potential took the relaxation's first steps, and DFT finished it. No distortion of lower symmetry was looked for, except any that an order of spins or orbitals brings, so the crystal may be unstable against one.", "The values with spin–orbit coupling rest on a further run, with no atom moved and the spins started along c. All the others leave it out.", "The hull is built from a list of measured and predicted phases of these elements, in the same method. Most of those were relaxed by a learned potential and then loosely by DFT, which in a few left the potential's cell as it was.", "In our tests the cohesive energies of 22 transition metals missed by 0.4 eV per atom on average, and a compound carries its elements' errors in proportion.", "The states at the Fermi level are averaged over about 0.1 eV.", "A label such as W1 counts that element's sites, in the structure's order.", "The formation energy is relative to bcc W, antiferromagnetic δ-Mn (lower in r²SCAN than its usual form) and ferromagnetic bcc Fe.", "Our list of phases has no other structure of this formula, so none was compared.", "r²SCAN puts the magnetic metals Cr, Fe and Co too low in energy beside many of their compounds, so one that has been made can seem unstable, most of all where that element is among its competing phases. In our tests, the formation energies of CoSb, Co₂P, Zr₂Co, HfCo₂, FeGe, FeSi and Cr₃Si lay about 0.1 to 0.2 eV per atom above measured ones, but those of Pt's alloys with Cr or Fe (CrPt₃, FePt, FePt₃ and Fe₃Pt) lay about as far below.", "r²SCAN can give a metal moments that are too large, or that the real one lacks, and can choose the wrong order.", "r²SCAN's large moments on Mn made several metals' volumes over 5% too large in our tests."], "caution": "Some of these results are doubtful; see the notes after them.", "values": {"formation_energy_eV_per_atom": 0.142, "energy_above_hull_meV_per_atom": 142, "cohesive_energy_eV_per_atom": 5.15, "band_gap_eV": 0.0, "states_at_fermi_level_per_eV_per_atom": 0.77, "unenhanced_sommerfeld_coefficient_mJ_per_K2_per_mol_of_atoms": 1.81, "density_g_per_cm3": 12.83, "volume_Å3_per_atom": 12.71, "magnetic_order": "ferrimagnetic", "kind_of_order_is_decided_in_this_method": true, "net_moment_μB_per_formula_unit": 0.56, "formation_energy_with_spin_orbit_eV_per_atom": 0.149, "band_gap_with_spin_orbit_eV": 0.0, "states_at_fermi_level_with_spin_orbit_per_eV_per_atom": 0.79, "dimensions_of_bonding": 3, "is_polar": false, "nearest_neighbours_Å": {"Fe–Fe": 2.28, "Mn–Mn": 2.37, "Mn–Fe": 2.4, "W–Fe": 2.76, "W–Mn": 2.77}, "neighbours": {"W1": "6 Mn (3 at 2.77 and 3 at 2.83 Å), 6 Fe at 2.78 Å and 4 W (1 at 2.89 and 3 at 2.92 Å)", "W2": "9 Fe (6 at 2.76 and 3 at 2.82 Å), 3 Mn at 2.78 Å and 4 W (1 at 2.89 and 3 at 2.93 Å)", "W3": "9 Mn (6 at 2.77 and 3 at 2.79 Å), 3 Fe at 2.81 Å and 4 W (1 at 2.90 and 3 at 2.92 Å)", "Mn1": "6 Fe at 2.42 Å and 6 W at 2.78 Å [icosahedron]", "Mn2": "3 Fe at 2.40 Å, 3 Mn at 2.42 Å and 6 W (3 at 2.77 and 3 at 2.79 Å) [icosahedron]", "Mn3": "6 Mn (4 at 2.37 and 2 at 2.42 Å) and 6 W (4 at 2.77 and 2 at 2.83 Å) [icosahedron]", "Fe": "4 Fe (2 at 2.28 and 2 at 2.46 Å), 2 Mn at 2.40 and 2.42 Å and 6 W at 2.76 to 2.82 Å [icosahedron]"}, "lowest_mixture_of_other_formulas": [{"formula": "Fe", "share_of_atoms": 0.333}, {"formula": "Mn", "share_of_atoms": 0.333}, {"formula": "W", "share_of_atoms": 0.333}], "energy_above_that_mixture_meV_per_atom": 142}, "structure": {"cell": {"a": 4.731, "c": 35.403}, "sites": [["W", "6c", 0, 0, 0.2366], ["W", "6c", 0, 0, 0.3182], ["W", "6c", 0, 0, 0.459], ["Mn", "3a", 0, 0, 0], ["Mn", "6c", 0, 0, 0.1102], ["Mn", "9d", 0.5, 0, 0.5], ["Fe", "18h", 0.1603, 0.8397, 0.6112]], "relaxed_in": "r²SCAN", "before_relaxation": {"source": "a calculated one from the Open Quantum Materials Database", "space_group": "R-3m", "cell": {"a": 4.697, "c": 34.567}, "sites": [["W", "6c", 0, 0, 0.2368], ["W", "6c", 0, 0, 0.3181], ["W", "6c", 0, 0, 0.4591], ["Mn", "3a", 0, 0, 0], ["Mn", "6c", 0, 0, 0.1099], ["Mn", "9d", 0.5, 0, 0.5], ["Fe", "18h", 0.1611, 0.8389, 0.6114]]}}, "notes_on_the_results": {"notes": ["In its magnetic order, a distortion strains the crystal by up to 0.8% and shifts atoms by up to 0.06 Å, which is averaged out in the structure that is given."]}, "run_times": {"relaxation_and_ground_state": ["The learned potential PET-OMat, first guess at the structure, which DFT may not use (18 atoms): 11 s on 4 vCPUs (AMD EPYC).", "r²SCAN single point, 3 runs (18 atoms): from 21 s (242 k-points, light settings) to 29 s (49 k-points, spin-polarised) on 4 vCPUs (Intel Xeon), summing to 76 s.", "r²SCAN single point, 86 runs (spin-polarised): from 11 s to 15 min (both of those: 18 atoms, 242 k-points, light settings) on 16 vCPUs, summing to 2.2 h.", "r²SCAN relaxation, 14 runs (spin-polarised): from 46 s (18 atoms, 169 k-points, 7 steps) to 3.2 min (18 atoms, 200 k-points, 7 steps) on 16 vCPUs (Intel Xeon), summing to 19 min.", "r²SCAN single point, with its SCF unconverged (18 atoms, 242 k-points, spin-polarised, light settings): 15 min on 16 vCPUs (Intel Xeon).", "r²SCAN single point (18 atoms, 242 k-points, spin-polarised, light settings): 8.6 min on 32 vCPUs (Intel Xeon).", "r²SCAN single point with band energies (18 atoms, 405 k-points, bands at 278 k-points, spin-polarised): 2.3 min on 16 vCPUs (Intel Xeon).", "r²SCAN single point with density of states (18 atoms, 72 k-points, 576-point k-mesh for the density of states, spin-polarised): 53 s on 16 vCPUs (Intel Xeon).", "r²SCAN+SOC single point with density of states (18 atoms, 72 k-points, 576-point k-mesh for the density of states): 4.5 min on 16 vCPUs (Intel Xeon).", "Together these used 52 vCPU-hours."]}}